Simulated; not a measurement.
{"formula": "CaCd3(CO3)4", "space_group": "R32", "property": "band gap", "method": {"name": "HSE06, without phonons or spin–orbit coupling, but for the values that name the coupling", "program": "dft", "known_error": "In our tests on crystals other than halides to which it gave 4 to 6 eV, HSE06 missed 14 measured band gaps by 0.4 eV on average, nearly always too narrow, and 28 edges of absorption by as much, either way."}, "notes": ["Coordinates of k are in the reciprocal axes of the conventional cell."], "values": {"band_gap_eV": 5.06, "gap_type": "indirect", "valence_top_at": "zone-boundary point k = (0, 1, 0.5)", "conduction_bottom_at": "Γ", "least_direct_gap_eV": 5.71, "least_direct_gap_at": "Γ", "band_gap_with_spin_orbit_eV": 5.06}, "structure": {"cell": {"a": 9.971, "c": 8.374}, "sites": [["Ca", "3a", 0, 0, 0], ["Cd", "9d", 0.5226, 0, 0], ["C", "3b", 0, 0, 0.5], ["C", "9e", 0.4725, 0, 0.5], ["O", "9e", 0.601, 0, 0.5], ["O", "9e", 0.8714, 0, 0.5], ["O", "18f", 0.0114, 0.2029, 0.8303]], "relaxed_in": "r²SCAN", "starting_structure": "a calculated one from the Alexandria database"}, "ground_state": {"method": "r²SCAN", "program": "dft", "energy_above_hull_meV_per_atom": 26, "band_gap_eV": 3.77, "magnetic_order": "none"}, "notes_on_the_results": {"notes": ["Spin–orbit coupling doesn't change the gap in r²SCAN on this structure, and so is taken not to change HSE06's."]}, "run_times": {"this_property": ["HSE06 single point with band energies (20 atoms, 3×3×3 k-mesh, bands at 3 k-points): 31 s on 16 vCPUs (Intel Xeon).", "r²SCAN+SOC single point with band energies (20 atoms, 54 k-points, with a search for the band edges over many further k-points): 62 s on 16 vCPUs (Intel Xeon).", "Together these used 25 vCPU-minutes.", "Of these, the runs added for a study of the band edges with spin–orbit coupling (methods run: r²SCAN+SOC) used 17 vCPU-minutes.", "A calculation may also rest on runs that weren't added for it."]}}